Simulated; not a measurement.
{"material": "amorphous SiO₂/largely crystalline HfO₂ with an oxide layer of Be, at 3.6×10¹⁴ cations/cm²", "family": "thinner and thicker dipole layers between amorphous silica and largely crystalline hafnia", "design": {"dopant": "Be", "codopant": null, "share": 50, "cations": 4}, "added_cations_1e14_per_cm2": {"Be": 3.63}, "method": "Learned potentials made this structure. NEP89 quenched the two films, and PET-MAD relaxed them, and then, with every mass set to 25 u, melted the middle of the stack at 5000 K, held it at 3200 K for 4.5 ps, cooled it to 1400 K in 9 ps and then to 100 K, and relaxed it. r²SCAN at 500 eV (PAW, Γ point, dipole correction) then relaxed it for up to 12 steps, towards 0.12 eV/Å. Atoms tagged 0 stayed where the potentials put them, and those tagged 2 moved as one body. The undoped stacks' and crystalline oxides' values were calculated beforehand in the DFT code, with the same PAW files. A threshold shift is the vacuum step of a blank, which is the same stack with a layer of HfO₂, less this stack's. The blank's layer has as many cations as this one. What HSE06 adds to the blank is taken from a blank with eight. No cell was tested for whether bonds still join the silica to the hafnia.", "check_against_measurements": "At this dose the method failed its check. With La, Al and Y, mean shifts from the blank were 0.165 V off, where predicting no shift gives 0.166, though the three came out in the measured order. From the stack with no layer, which wasn't the check's zero, they were 0.05 V off. The measured values were interpolated or scaled from other doses, and the other elements and quantities are unchecked at this one. No measured shift was compared for Be.", "limits": "There is no silicon channel, gate metal or fixed charge, and the layer was put at the interface by hand. The potentials have no explicit long-range electrostatics. PET-MAD's energies favour large dipoles more than r²SCAN's do, so it probably exaggerates differences between layers. The slab's free faces can set its gap. The melt's height is fixed by an assumed volume for each oxide, which the added thickness mostly repeats.", "note": "This is one small glass. Its step scatters from glass to glass by 0.6 to 1.2 V, depending on the layer, so only the mean of many is a prediction. A state's shares are as the DFT code divides it among the atoms, and another division would give other shares.", "zero_of_the_shifts": "The blank only adds HfO₂ to HfO₂, which should shift nothing, yet its vacuum step lies 0.21 ± 0.05 V from that of the stack with no layer, for an unknown cause. So the zero of these shifts is unsure by about that much, and those from the blank were mostly more negative than the measured ones.", "threshold_shift_of_all_cells_V": {"mean": 0.007, "standard_error": 0.064, "cells": 128, "mean_from_the_stack_with_no_layer": 0.22}, "r2SCAN": {"vacuum_step_hafnia_less_silica_eV": -1.75, "slab_gap_eV": 4.159, "highest_filled_state_shares": {"O": 0.95, "Si": 0.0, "Hf": 0.05, "Be": 0.0}, "lowest_empty_state_shares": {"O": 0.44, "Si": 0.01, "Hf": 0.54, "Be": 0.01}, "threshold_shift_V": -0.144, "largest_force_left_eV_per_angstrom": 0.092, "dopants": {"Be": {"effective_coordination_number": 3.39, "oxygen_bond_angstrom": 1.592, "share_of_its_oxygens_on_Si": 0.46, "share_of_its_oxygens_on_Hf": 0.69}}, "Si_O_Si_bridges": 43, "oxygens_on_one_Si": 10, "O_O_bonds": 0}, "structure_from_the_learned_potentials": {"cell_angstrom": [10.5, 10.5, 27.0], "elements": "O O O Si O Si O Si O O O Si Si O Si O Si O O Si O O O Si Si O O O Si Si O Si O Si O Si O Si O Si O O Si O Si O O O O Si O O O O O O O O O O Si O Si O Si O O O O O Si O O O O O Hf O Hf Hf Hf Hf O O O O Hf O O Hf O O Hf O O Hf O O Hf O O O Hf O O O O Hf O Hf Hf O O O Hf O Hf O Hf O Hf O O Hf O O O O O O O O O O Hf Hf O Hf O Hf O O Hf O Be O O Be O Be Be O", "tags": "00010110010111000001011011011100011010101001101101001010110000110101000111112111221121212222221222112111212122122211121211122221211211212212211211111111", "positions_angstrom": [[5.747, 2.725, 7.62], [1.735, 3.892, 5.651], [0.318, 4.396, 7.798], [6.096, 3.244, 9.139], [6.294, 5.914, 7.48], [3.759, 4.461, 10.485], [2.578, 4.578, 9.397], [0.259, 4.372, 6.17], [9.318, 0.576, 5.39], [5.67, 7.386, 11.887], [5.131, 6.697, 5.384], [0.798, 10.16, 11.473], [1.008, 4.885, 9.197], [0.812, 7.254, 12.79], [8.843, 1.992, 6.05], [10.344, 5.91, 5.767], [7.461, 5.685, 8.582], [9.013, 8.357, 6.03], [1.593, 8.544, 7.754], [6.618, 7.933, 10.729], [6.5, 4.325, 5.429], [5.681, 8.89, 9.763], [9.913, 10.121, 12.278], [5.953, 2.95, 6.031], [1.508, 8.074, 9.309], [8.802, 8.584, 14.009], [3.918, 0.04, 8.617], [0.371, 3.824, 10.268], [9.268, 3.974, 13.324], [4.264, 8.934, 8.978], [9.634, 3.344, 5.56], [9.035, 6.769, 6.232], [1.346, 0.962, 8.422], [4.511, 6.552, 12.631], [4.358, 0.923, 12.69], [6.416, 5.857, 5.851], [0.649, 9.184, 10.159], [2.049, 9.017, 6.271], [5.919, 2.106, 10.329], [10.226, 0.905, 8.453], [7.222, 6.685, 9.859], [4.352, 7.884, 7.723], [3.193, 3.701, 6.379], [0.914, 6.536, 9.406], [8.419, 9.678, 12.754], [0.735, 9.336, 5.414], [3.043, 8.274, 9.865], [8.357, 3.019, 14.301], [9.304, 1.963, 7.619], [5.062, 2.193, 11.805], [8.743, 6.346, 7.804], [9.842, 10.011, 7.726], [8.775, 5.379, 12.7], [4.4, 3.028, 5.466], [7.755, 8.814, 11.515], [3.531, 5.275, 6.86], [5.108, 4.453, 9.591], [7.576, 0.41, 13.301], [7.236, 1.981, 5.715], [2.794, 10.474, 6.379], [9.833, 9.723, 6.126], [7.792, 6.409, 5.276], [0.071, 2.378, 10.949], [9.856, 2.864, 12.312], [3.943, 6.858, 6.487], [9.744, 1.365, 9.948], [7.516, 4.09, 8.899], [2.08, 9.562, 12.302], [2.828, 7.73, 5.673], [3.059, 2.506, 7.502], [2.815, 0.906, 7.731], [2.831, 10.425, 14.602], [2.094, 5.385, 17.354], [3.463, 7.553, 13.296], [10.161, 4.709, 14.573], [5.306, 5.576, 13.654], [0.44, 5.584, 21.293], [3.695, 5.69, 11.506], [9.146, 8.948, 16.19], [0.543, 1.406, 17.578], [2.191, 8.248, 20.189], [7.439, 5.585, 21.293], [2.393, 0.294, 17.773], [7.261, 4.521, 16.178], [7.441, 6.837, 19.71], [7.427, 7.341, 16.09], [9.19, 8.248, 20.192], [4.029, 2.18, 16.876], [7.438, 4.113, 19.906], [5.687, 2.997, 20.195], [0.439, 9.363, 19.906], [9.188, 4.437, 21.721], [7.441, 0.332, 21.299], [7.438, 1.586, 19.718], [7.536, 9.996, 16.455], [0.44, 0.331, 21.3], [5.694, 9.685, 21.721], [2.19, 4.435, 21.723], [2.673, 3.621, 16.347], [4.591, 10.238, 16.414], [7.442, 9.366, 19.902], [6.222, 1.999, 15.117], [9.167, 3.672, 16.211], [0.044, 7.321, 15.72], [5.684, 1.629, 21.672], [6.102, 2.864, 12.861], [2.188, 6.877, 21.661], [0.475, 6.637, 17.597], [5.689, 6.88, 21.663], [3.938, 5.584, 21.291], [3.994, 6.39, 17.584], [3.936, 4.111, 19.903], [9.188, 9.683, 21.724], [9.191, 1.627, 21.672], [2.699, 9.394, 16.402], [9.315, 7.973, 18.006], [7.415, 6.094, 17.652], [2.187, 1.625, 21.674], [9.846, 6.741, 13.815], [5.687, 4.439, 21.717], [4.423, 1.279, 15.047], [4.266, 4.932, 16.14], [5.735, 7.996, 18.123], [2.187, 2.994, 20.198], [0.439, 6.836, 19.708], [3.94, 6.837, 19.708], [2.192, 9.682, 21.719], [9.407, 5.272, 17.47], [9.192, 6.878, 21.665], [4.049, 7.799, 16.139], [2.108, 7.972, 17.924], [0.439, 1.584, 19.716], [3.668, 3.086, 14.587], [5.663, 5.43, 18.156], [9.188, 2.996, 20.197], [5.636, 4.091, 14.847], [3.936, 1.586, 19.716], [5.692, 8.248, 20.189], [2.132, 2.725, 18.176], [3.942, 0.332, 21.299], [3.944, 9.364, 19.905], [9.308, 2.488, 17.837], [5.984, 8.784, 16.403], [0.44, 4.111, 19.906], [3.091, 10.491, 13.043], [0.189, 10.202, 16.496], [3.765, 3.089, 11.364], [3.358, 1.503, 18.139], [1.227, 1.262, 11.361], [7.187, 1.866, 13.808], [2.136, 8.012, 12.771], [0.732, 2.771, 16.071]]}, "structure_after_r2SCAN": {"cell_angstrom": [10.5, 10.5, 27.0], "elements": "O O O Si O Si O Si O O O Si Si O Si O Si O O Si O O O Si Si O O O Si Si O Si O Si O Si O Si O Si O O Si O Si O O O O Si O O O O O O O O O O Si O Si O Si O O O O O Si O O O O O Hf O Hf Hf Hf Hf O O O O Hf O O Hf O O Hf O O Hf O O Hf O O O Hf O O O O Hf O Hf Hf O O O Hf O Hf O Hf O Hf O O Hf O O O O O O O O O O Hf Hf O Hf O Hf O O Hf O Be O O Be O Be Be O", "tags": "00010110010111000001011011011100011010101001101101001010110000110101000111112111221121212222221222112111212122122211121211122221211211212212211211111111", "positions_angstrom": [[5.747, 2.725, 7.62], [1.735, 3.892, 5.651], [0.318, 4.396, 7.798], [6.107, 3.238, 9.118], [6.294, 5.914, 7.48], [3.774, 4.47, 10.422], [2.595, 4.607, 9.344], [0.259, 4.372, 6.17], [9.318, 0.576, 5.39], [5.797, 7.428, 11.935], [5.131, 6.697, 5.384], [0.811, 10.115, 11.39], [1.019, 4.873, 9.183], [0.872, 7.159, 12.652], [8.843, 1.992, 6.05], [10.344, 5.91, 5.767], [7.461, 5.685, 8.582], [9.013, 8.357, 6.03], [1.593, 8.544, 7.754], [6.637, 7.947, 10.675], [6.5, 4.325, 5.429], [5.65, 8.876, 9.756], [9.958, 10.116, 12.24], [5.953, 2.95, 6.031], [1.491, 8.044, 9.287], [8.745, 8.472, 13.771], [3.918, 0.04, 8.617], [0.431, 3.782, 10.248], [9.265, 3.886, 13.175], [4.241, 8.93, 8.97], [9.634, 3.344, 5.56], [9.035, 6.769, 6.232], [1.346, 0.962, 8.422], [4.582, 6.557, 12.553], [4.33, 0.818, 12.5], [6.416, 5.857, 5.851], [0.589, 9.138, 10.099], [2.049, 9.017, 6.271], [5.886, 2.066, 10.255], [10.226, 0.905, 8.453], [7.207, 6.667, 9.852], [4.352, 7.884, 7.723], [3.193, 3.701, 6.379], [0.896, 6.515, 9.4], [8.438, 9.658, 12.593], [0.735, 9.336, 5.414], [3.02, 8.255, 9.848], [8.265, 2.946, 14.068], [9.304, 1.963, 7.619], [4.988, 2.131, 11.689], [8.743, 6.346, 7.804], [9.842, 10.011, 7.726], [8.834, 5.255, 12.444], [4.4, 3.028, 5.466], [7.835, 8.856, 11.298], [3.531, 5.275, 6.86], [5.126, 4.446, 9.552], [7.563, 0.37, 13.122], [7.236, 1.981, 5.715], [2.794, 10.474, 6.379], [9.833, 9.723, 6.126], [7.792, 6.409, 5.276], [0.161, 2.327, 10.909], [10.006, 2.759, 12.307], [3.943, 6.858, 6.487], [9.752, 1.346, 9.949], [7.516, 4.09, 8.899], [2.094, 9.471, 12.155], [2.828, 7.73, 5.673], [3.059, 2.506, 7.502], [2.815, 0.906, 7.731], [2.761, 10.318, 14.418], [1.876, 5.163, 17.088], [3.519, 7.564, 13.185], [10.061, 4.641, 14.453], [5.306, 5.532, 13.57], [0.24, 5.335, 21.021], [3.779, 5.731, 11.401], [8.94, 8.76, 15.946], [0.348, 1.207, 17.31], [1.991, 8.0, 19.916], [7.239, 5.336, 21.021], [2.202, 0.1, 17.5], [7.086, 4.322, 15.987], [7.24, 6.588, 19.437], [7.281, 7.108, 15.783], [8.989, 7.999, 19.919], [3.91, 2.01, 16.7], [7.238, 3.864, 19.633], [5.486, 2.748, 19.923], [0.238, 9.114, 19.633], [8.988, 4.188, 21.448], [7.241, 0.084, 21.027], [7.237, 1.337, 19.445], [7.289, 9.756, 16.127], [0.239, 0.083, 21.027], [5.494, 9.436, 21.448], [1.989, 4.186, 21.45], [2.49, 3.399, 16.079], [4.451, 10.002, 16.268], [7.242, 9.117, 19.63], [6.165, 1.857, 14.959], [9.001, 3.517, 16.012], [-0.092, 7.191, 15.486], [5.484, 1.38, 21.399], [6.004, 2.821, 12.752], [1.987, 6.628, 21.388], [0.292, 6.444, 17.337], [5.489, 6.631, 21.39], [3.738, 5.336, 21.019], [3.779, 6.154, 17.327], [3.736, 3.862, 19.63], [8.987, 9.435, 21.451], [8.991, 1.378, 21.399], [2.558, 9.202, 16.158], [9.104, 7.771, 17.748], [7.203, 5.913, 17.401], [1.986, 1.376, 21.401], [9.829, 6.657, 13.57], [5.486, 4.19, 21.445], [4.388, 1.089, 14.958], [4.039, 4.742, 15.871], [5.611, 7.728, 17.823], [1.987, 2.745, 19.926], [0.239, 6.587, 19.435], [3.739, 6.588, 19.435], [1.992, 9.434, 21.446], [9.218, 5.101, 17.251], [8.992, 6.629, 21.393], [3.842, 7.576, 15.899], [1.922, 7.767, 17.678], [0.239, 1.336, 19.444], [3.56, 2.844, 14.389], [5.454, 5.202, 17.882], [8.987, 2.748, 19.924], [5.501, 3.935, 14.656], [3.736, 1.337, 19.443], [5.492, 8.0, 19.916], [1.95, 2.505, 17.905], [3.741, 0.083, 21.026], [3.744, 9.116, 19.632], [9.126, 2.302, 17.609], [5.791, 8.487, 16.077], [0.239, 3.863, 19.633], [3.073, 10.429, 12.877], [-0.057, 10.037, 16.249], [3.722, 3.087, 11.279], [3.164, 1.299, 17.89], [1.31, 1.192, 11.258], [7.12, 1.791, 13.647], [2.18, 7.945, 12.623], [0.54, 2.566, 15.808]]}, "run_times": ["melt and quench of 2 cells with the learned potential PET-MAD, 64 runs (152 atoms): 2,042 to 4,110 s each on 4 vCPUs (AMD EPYC, Intel Xeon).", "r²SCAN relaxation, 128 runs (152 atoms): 95 to 919 s each on 16 vCPUs (AMD EPYC, Intel Xeon).", "HSE06 single point, 4 runs (152 atoms): 384 to 696 s each on 16 vCPUs (AMD EPYC, Intel Xeon)."]}